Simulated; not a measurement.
{"formula": "Na2Mn2S3", "space_group": "C2/c", "property": "relaxed structure and formation energy", "method": {"name": "r²SCAN", "program": "dft", "known_error": "On compounds other than oxides and halides in our tests, it missed measured formation enthalpies by 0.06 eV per atom and volumes by 1.6% on average. Its competing phases and elements may have used any of our builds. Put on one zero, their energies agreed within 0.13 meV per atom in nine of ten, but about one magnetic run in fifty ended in another state."}, "notes": ["A learned potential took the relaxation's first steps, and DFT finished it. No distortion of lower symmetry was looked for, except any that an order of spins or orbitals brings, so the crystal may be unstable against one.", "The hull is built from a list of measured and predicted phases of these elements, in the same method. Most of those were relaxed by a learned potential and then loosely by DFT, which in a few left the potential's cell as it was.", "In our tests the cohesive energies of 22 transition metals missed by 0.4 eV per atom on average, and a compound carries its elements' errors in proportion.", "A label such as Na1 counts that element's sites, in the structure's order.", "The formation energy is relative to bcc Na, antiferromagnetic δ-Mn (lower in r²SCAN than its usual form) and orthorhombic S₈.", "Our list of phases has no other structure of this formula, so none was compared.", "A non-collinear magnetic order, of which none was calculated, may be lower.", "Its gap is called direct or indirect in the zone of the magnetic cell, which is twice as large as the crystal's primitive cell and folds its bands.", "r²SCAN can choose the wrong magnetic order, or give one to a crystal that really has none."], "caution": "Some of these results are doubtful; see the notes after them.", "structure": {"cell": {"a": 14.79, "b": 13.172, "c": 6.804, "beta": 116.92}, "sites": [["Na", "4e", 0, 0.07, 0.25], ["Na", "4e", 0, 0.7824, 0.25], ["Na", "8f", 0.1002, 0.4144, 0.6293], ["Mn", "8f", 0.1878, 0.2386, 0.2627], ["Mn", "8f", 0.2121, 0.0758, 0.7937], ["S", "8f", 0.1129, 0.3841, 0.0494], ["S", "8f", 0.136, 0.2179, 0.5513], ["S", "8f", 0.1496, 0.0757, 0.0707]], "relaxed_in": "r²SCAN", "before_relaxation": {"source": "a calculated one from the Materials Project", "space_group": "C2/c", "cell": {"a": 14.851, "b": 13.325, "c": 6.919, "beta": 117.02}, "sites": [["Na", "4e", 0, 0.0712, 0.25], ["Na", "4e", 0, 0.7815, 0.25], ["Na", "8f", 0.0982, 0.4135, 0.6283], ["Mn", "8f", 0.1801, 0.2363, 0.2548], ["Mn", "8f", 0.2093, 0.0735, 0.7974], ["S", "8f", 0.1139, 0.3864, 0.0468], ["S", "8f", 0.137, 0.2182, 0.5553], ["S", "8f", 0.1429, 0.0754, 0.0643]]}}, "values": {"formation_energy_eV_per_atom": -1.247, "energy_above_hull_meV_per_atom": 0, "cohesive_energy_eV_per_atom": 3.74, "band_gap_eV": 2.48, "gap_is_direct": true, "least_direct_gap_eV": 2.48, "density_g_per_cm3": 2.83, "volume_Å3_per_atom": 21.11, "magnetic_order": "antiferromagnetic", "kind_of_order_is_decided_in_this_method": true, "net_moment_μB_per_formula_unit": 0.0, "dimensions_of_bonding": 3, "is_polar": false, "nearest_neighbours_Å": {"Mn–S": 2.36, "Na–S": 2.73}, "neighbours": {"Na1 and Na2": "6 S at 2.88 to 2.99 Å [NaS₆ octahedron, angles 82 to 102°]", "Na3": "5 S (4 at 2.73 to 2.85 and 1 at 3.32 Å) and 1 Na at 3.27 Å", "Mn1": "4 S at 2.36 to 2.44 Å and 2 Mn at 2.92 and 2.97 Å [MnS₄ tetrahedron, angles 103 to 117°]", "Mn2": "4 S at 2.37 to 2.45 Å and 1 Mn at 2.97 Å [MnS₄ tetrahedron, angles 102 to 120°]", "S1": "2 Mn at 2.36 and 2.37 Å (78° apart) and 4 Na at 2.73 to 2.94 Å", "S2": "3 Mn (1 at 2.39, 1 at 2.41 and 1 at 2.42 Å) and 3 Na (1 at 2.74, 1 at 2.88 and 1 at 2.89 Å)", "S3": "3 Mn (1 at 2.42, 1 at 2.44 and 1 at 2.45 Å) and 4 Na at 2.96 to 3.32 Å"}, "shortest_distances_of_other_pairs_Å": {"Na–Mn": 3.34}, "lowest_mixture_of_other_formulas": [{"formula": "Na2MnS2", "space_group": "Ibam", "share_of_atoms": 0.714, "formation_energy_eV_per_atom": -1.267, "structure_is_by_analogy": true}, {"formula": "MnS", "space_group": "F-43m", "share_of_atoms": 0.286, "formation_energy_eV_per_atom": -1.12, "structure_is_from": "the Materials Project"}], "energy_above_that_mixture_meV_per_atom": -22}, "notes_on_the_results": {"notes": ["Through its 6 S, Na1 shares edges with 5 Na and 6 Mn, and corners with 6 Na (Na–S–Na 125 to 136°) and 6 Mn. Through its 6 S, Na2 shares faces with 2 Na, edges with 3 Na and 4 Mn, and corners with 4 Na (Na–S–Na 133 to 142°) and 8 Mn. Through its 5 S, Na3 shares a face with 1 Na, edges with 2 Na and 3 Mn, and corners with 7 Na (Na–S–Na 95 to 142°) and 6 Mn. Through its 4 S, Mn1 shares edges with 3 Na and 2 Mn, and corners with 8 Na and 3 Mn (Mn–S–Mn 110 to 117°). Through its 4 S, Mn2 shares edges with 5 Na and 1 Mn, and corners with 5 Na and 5 Mn (Mn–S–Mn 108 to 117°).", "The MnS in the mixture lies 45 meV per atom below its usual form, which is in space group Fm-3m (COD 9008675).", "Without a U, the gap in r²SCAN of a compound with moments on an open d shell can be several times too narrow."]}, "run_times": {"relaxation_and_ground_state": ["The learned potential PET-OMat, first guess at the structure, which DFT may not use (28 atoms): 12 s on 4 vCPUs (AMD EPYC).", "r²SCAN single point, 60 runs (spin-polarised): from 8 s (28 atoms, 18 k-points, light settings) to 2.0 min (56 atoms, 48 k-points) on 16 vCPUs (AMD EPYC), summing to 19 min.", "r²SCAN relaxation, 4 runs (spin-polarised, 5 steps): from 14 s (28 atoms, 18 k-points) to 53 s (56 atoms, 8 k-points) on 16 vCPUs (AMD EPYC), summing to 2.1 min.", "r²SCAN single point with band energies, 3 runs (56 atoms, 48 k-points, spin-polarised): from 71 s (bands at 6 k-points) to 2.8 min (bands at 56 k-points) on 16 vCPUs (AMD EPYC), summing to 5.3 min.", "Together these used 7.2 vCPU-hours."]}}